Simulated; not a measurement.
{"series": "A metal's adatom takes a ligand from the terrace and desorbs (the metal and its face: Al on NiAl(110); the element that it takes: Br; its other ligands, which are O atoms: 0; the atoms of that element on the cell's terrace: 1)", "what_changes": "the atoms of that element that it already has", "about": "These values are gathered from the members' own records, and the series may have further members that aren't given here. A pair of members is compared in the methods that have both. The methods disagree on it if two put it in opposite orders, each by more than any stated margin, and it's otherwise too close to tell if one is within that margin. Signs are counted likewise. A percentage is null where the mean size is within the margin. Agreement between methods doesn't show that they're right.", "quantities": [{"quantity": "the barrier to the ligand's uptake, from the lowest earlier minimum, in eV", "methods_and_checks": ["Plane-wave PAW DFT on slabs in the DFT code, with no zero-point terms. A learned potential proposed the structures, r²SCAN+rVV10 converged them, and any other method is a single point on those. This sort of step hasn't been checked against measurements. In a related check of 14 measured bonds of H, O, Cl and I atoms to metals, r²SCAN+rVV10 overbound by a mean 12% (28% in the four with a halogen), where RPBE erred by 5%. RPBE has no dispersion term, so can put a state that dispersion binds, as it does a large adsorbed molecule, far too high. The methods' agreement is therefore also counted without it. Each member's path starts from just one arrangement. So a difference of several tenths of an eV, or as much as a barrier itself, may only reflect the side from which the ligand comes, or a missed path."], "members": [{"member": "0", "note": "The barrier counts from before a move of 2.8 Å to the path's start, whose own saddle wasn't located. ", "r²SCAN+rVV10": 0.14, "rev-vdW-DF2": 0.05, "RPBE": 0.01}, {"member": "1", "note": "Its own record lists a doubt. The barrier counts from before a move of 2.8 Å to the path's start, whose own saddle wasn't located. ", "r²SCAN+rVV10": 0.18, "rev-vdW-DF2": 0.1, "RPBE": 0.06}], "agreement": {"margin": 0.03, "all methods but RPBE": {"on_each_member's_sign": {"agree": 2, "disagree": 0}, "on_each_pair's_order": {"agree": 1, "disagree": 0}}, "all methods": {"on_each_member's_sign": {"agree": 1, "disagree": 0, "too_close_to_tell": 1}, "on_each_pair's_order": {"agree": 1, "disagree": 0}}, "rev-vdW-DF2 against r²SCAN+rVV10": {"on_each_member's_sign": {"agree": 2, "disagree": 0}, "on_each_pair's_order": {"agree": 1, "disagree": 0}, "mean_difference": -0.085, "mean_absolute_difference_as_percent_of_the_mean_size": 53.1, "mean_absolute_difference_in_changes_between_members_as_percent_of_their_mean_size": 25.0}, "RPBE against r²SCAN+rVV10": {"on_each_member's_sign": {"agree": 1, "disagree": 0, "too_close_to_tell": 1}, "on_each_pair's_order": {"agree": 1, "disagree": 0}, "mean_difference": -0.125, "mean_absolute_difference_as_percent_of_the_mean_size": 78.1, "mean_absolute_difference_in_changes_between_members_as_percent_of_their_mean_size": 25.0}}}, {"quantity": "the reaction energy of the ligand's uptake, to the lowest adsorbed product found, in eV", "methods_and_checks": ["Plane-wave PAW DFT on slabs in the DFT code, with no zero-point terms. A learned potential proposed the structures, r²SCAN+rVV10 converged them, and any other method is a single point on those. This sort of step hasn't been checked against measurements. In a related check of 14 measured bonds of H, O, Cl and I atoms to metals, r²SCAN+rVV10 overbound by a mean 12% (28% in the four with a halogen), where RPBE erred by 5%. RPBE has no dispersion term, so can put a state that dispersion binds, as it does a large adsorbed molecule, far too high. The methods' agreement is therefore also counted without it."], "members": [{"member": "0", "r²SCAN+rVV10": -1.0, "rev-vdW-DF2": -0.92, "RPBE": -1.3}, {"member": "1", "note": "Its own record lists a doubt.", "r²SCAN+rVV10": -0.11, "rev-vdW-DF2": -0.22, "RPBE": -0.32}], "agreement": {"margin": 0.03, "all methods but RPBE": {"on_each_member's_sign": {"agree": 2, "disagree": 0}, "on_each_pair's_order": {"agree": 1, "disagree": 0}}, "all methods": {"on_each_member's_sign": {"agree": 2, "disagree": 0}, "on_each_pair's_order": {"agree": 1, "disagree": 0}}, "rev-vdW-DF2 against r²SCAN+rVV10": {"on_each_member's_sign": {"agree": 2, "disagree": 0}, "on_each_pair's_order": {"agree": 1, "disagree": 0}, "mean_difference": -0.015, "mean_absolute_difference_as_percent_of_the_mean_size": 17.1, "mean_absolute_difference_in_changes_between_members_as_percent_of_their_mean_size": 21.3}, "RPBE against r²SCAN+rVV10": {"on_each_member's_sign": {"agree": 2, "disagree": 0}, "on_each_pair's_order": {"agree": 1, "disagree": 0}, "mean_difference": -0.255, "mean_absolute_difference_as_percent_of_the_mean_size": 45.9, "mean_absolute_difference_in_changes_between_members_as_percent_of_their_mean_size": 10.1}}}, {"quantity": "the desorption energy of the lowest adsorbed product found, in eV", "methods_and_checks": ["Plane-wave PAW DFT on slabs in the DFT code, with no zero-point terms. A learned potential proposed the structures, r²SCAN+rVV10 converged them, and any other method is a single point on those. This sort of step hasn't been checked against measurements. In a related check of 14 measured bonds of H, O, Cl and I atoms to metals, r²SCAN+rVV10 overbound by a mean 12% (28% in the four with a halogen), where RPBE erred by 5%. RPBE has no dispersion term, so can put a state that dispersion binds, as it does a large adsorbed molecule, far too high. The methods' agreement is therefore also counted without it."], "members": [{"member": "0", "r²SCAN+rVV10": 2.88, "rev-vdW-DF2": 2.33, "RPBE": 1.97}, {"member": "1", "note": "Its own record lists a doubt.", "r²SCAN+rVV10": 3.22, "rev-vdW-DF2": 2.95, "RPBE": 2.22}], "agreement": {"margin": 0.03, "all methods but RPBE": {"on_each_member's_sign": {"agree": 2, "disagree": 0}, "on_each_pair's_order": {"agree": 1, "disagree": 0}}, "all methods": {"on_each_member's_sign": {"agree": 2, "disagree": 0}, "on_each_pair's_order": {"agree": 1, "disagree": 0}}, "rev-vdW-DF2 against r²SCAN+rVV10": {"on_each_member's_sign": {"agree": 2, "disagree": 0}, "on_each_pair's_order": {"agree": 1, "disagree": 0}, "mean_difference": -0.41, "mean_absolute_difference_as_percent_of_the_mean_size": 13.4, "mean_absolute_difference_in_changes_between_members_as_percent_of_their_mean_size": 82.4}, "RPBE against r²SCAN+rVV10": {"on_each_member's_sign": {"agree": 2, "disagree": 0}, "on_each_pair's_order": {"agree": 1, "disagree": 0}, "mean_difference": -0.955, "mean_absolute_difference_as_percent_of_the_mean_size": 31.3, "mean_absolute_difference_in_changes_between_members_as_percent_of_their_mean_size": 26.5}}}, {"quantity": "the reaction energy, to the product in the gas, in eV", "methods_and_checks": ["Plane-wave PAW DFT on slabs in the DFT code, with no zero-point terms. A learned potential proposed the structures, r²SCAN+rVV10 converged them, and any other method is a single point on those. This sort of step hasn't been checked against measurements. In a related check of 14 measured bonds of H, O, Cl and I atoms to metals, r²SCAN+rVV10 overbound by a mean 12% (28% in the four with a halogen), where RPBE erred by 5%. RPBE has no dispersion term, so can put a state that dispersion binds, as it does a large adsorbed molecule, far too high. The methods' agreement is therefore also counted without it."], "members": [{"member": "0", "r²SCAN+rVV10": 1.89, "rev-vdW-DF2": 1.41, "RPBE": 0.67}, {"member": "1", "note": "Its own record lists a doubt.", "r²SCAN+rVV10": 3.11, "rev-vdW-DF2": 2.74, "RPBE": 1.9}], "agreement": {"margin": 0.03, "all methods but RPBE": {"on_each_member's_sign": {"agree": 2, "disagree": 0}, "on_each_pair's_order": {"agree": 1, "disagree": 0}}, "all methods": {"on_each_member's_sign": {"agree": 2, "disagree": 0}, "on_each_pair's_order": {"agree": 1, "disagree": 0}}, "rev-vdW-DF2 against r²SCAN+rVV10": {"on_each_member's_sign": {"agree": 2, "disagree": 0}, "on_each_pair's_order": {"agree": 1, "disagree": 0}, "mean_difference": -0.425, "mean_absolute_difference_as_percent_of_the_mean_size": 17.0, "mean_absolute_difference_in_changes_between_members_as_percent_of_their_mean_size": 9.0}, "RPBE against r²SCAN+rVV10": {"on_each_member's_sign": {"agree": 2, "disagree": 0}, "on_each_pair's_order": {"agree": 1, "disagree": 0}, "mean_difference": -1.21, "mean_absolute_difference_as_percent_of_the_mean_size": 48.6, "mean_absolute_difference_in_changes_between_members_as_percent_of_their_mean_size": 0.8}}}]}